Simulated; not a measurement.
{"formula": "Ca2SiO4", "space_group": "Pnma", "property": "infrared spectrum", "method": {"name": "r²SCAN, from the harmonic vibrations at Γ and the Born charges", "program": "dft", "known_error": "In our tests of r²SCAN on 200 measured infrared and Raman lines of 41 crystals, half of the frequencies were within 1.6% and nine in ten within 7%, soft ones worst, but no intensity was compared with a measurement."}, "notes": ["By symmetry, the optical modes are 11Ag + 7B1g + 11B2g + 7B3g, seen in Raman spectra alone; 13B1u + 9B2u + 13B3u, seen in infrared spectra alone; and 10Au, seen in neither.", "Only a few kinds of bond are examined in naming a mode's motion, so it may also stretch others.", "The lines are at their harmonic, transverse frequencies, and a negative one is imaginary. Stability away from Γ wasn't calculated. Intensities are areas, averaged over directions and for a mole of the formula as it's written. A relative one has the largest as 100, and is null where symmetry forbids the line. Brackets give the direction of the field that is absorbed. Only the main shares of the kinetic energy are given.", "The remaining notes are on the crystal's structure and ground state.", "A crystal with this formula and space group has been made, but this one began from another, predicted structure, and needn't have the same arrangement of atoms.", "The gap in r²SCAN is typically 20 to 30% too narrow, by our tests."], "caution": "The crystal's structure or ground state is in some doubt; see the notes after the results.", "structure": {"cell": {"a": 9.698, "b": 7.015, "c": 5.345}, "sites": [["Ca", "4a", 0, 0, 0], ["Ca", "4c", 0.151, 0.25, 0.4904], ["Si", "4c", 0.3211, 0.25, 0.9917], ["O", "4c", 0.1527, 0.25, 0.9492], ["O", "4c", 0.3653, 0.25, 0.2892], ["O", "8d", 0.1181, 0.5609, 0.356]], "relaxed_in": "r²SCAN", "starting_structure": "a calculated one from the Materials Project"}, "values": {"infrared_active_lines": 35, "strongest_line_cm-1": 921, "its_intensity_km_per_mol": 834, "total_intensity_km_per_mol": 4692, "highest_polar_longitudinal_frequency_cm-1": 1017, "lines": [{"frequency_cm-1": -30, "symmetry": "B3u (∥ a)", "relative_intensity": 22, "raman_active": false, "kinetic_energy": "O 64%, Ca 29%"}, {"frequency_cm-1": 29, "symmetry": "B1u (∥ c)", "relative_intensity": 6, "raman_active": false, "kinetic_energy": "O 54%, Ca 44%"}, {"frequency_cm-1": 45, "symmetry": "Au", "relative_intensity": null, "raman_active": false, "kinetic_energy": "O 49%, Ca 48%"}, {"frequency_cm-1": 48, "symmetry": "B3g", "relative_intensity": null, "raman_active": true, "kinetic_energy": "O 51%, Ca 34%, Si 15%"}, {"frequency_cm-1": 70, "symmetry": "B1g", "relative_intensity": null, "raman_active": true, "kinetic_energy": "O 45%, Ca 40%"}, {"frequency_cm-1": 76, "symmetry": "Au", "relative_intensity": null, "raman_active": false, "kinetic_energy": "O 68%, Ca 32%", "motion": "turns SiO₄ groups"}, {"frequency_cm-1": 115, "symmetry": "Ag", "relative_intensity": null, "raman_active": true, "kinetic_energy": "Ca 78%, O 20%"}, {"frequency_cm-1": 123, "symmetry": "B2u (∥ b)", "relative_intensity": 0, "raman_active": false, "kinetic_energy": "O 82%, Ca 18%", "motion": "turns SiO₄ groups"}, {"frequency_cm-1": 129, "symmetry": "B2g", "relative_intensity": null, "raman_active": true, "kinetic_energy": "Ca 77%, O 23%"}, {"frequency_cm-1": 132, "symmetry": "B1u (∥ c)", "relative_intensity": 1, "raman_active": false, "kinetic_energy": "Ca 52%, O 39%"}, {"frequency_cm-1": 134, "symmetry": "Au", "relative_intensity": null, "raman_active": false, "kinetic_energy": "Ca 76%"}, {"frequency_cm-1": 142, "symmetry": "B3u (∥ a)", "relative_intensity": 2, "raman_active": false, "kinetic_energy": "Ca 92%"}, {"frequency_cm-1": 144, "symmetry": "B2u (∥ b)", "relative_intensity": 5, "raman_active": false, "kinetic_energy": "Ca 75%, O 24%"}, {"frequency_cm-1": 146, "symmetry": "Ag", "relative_intensity": null, "raman_active": true, "kinetic_energy": "Ca 66%, O 22%"}, {"frequency_cm-1": 177, "symmetry": "B2g", "relative_intensity": null, "raman_active": true, "kinetic_energy": "Ca 77%, O 18%"}, {"frequency_cm-1": 183, "symmetry": "B2u (∥ b)", "relative_intensity": 2, "raman_active": false, "kinetic_energy": "Ca 63%, O 37%"}, {"frequency_cm-1": 184, "symmetry": "B3u (∥ a)", "relative_intensity": 16, "raman_active": false, "kinetic_energy": "Ca 54%, O 29%, Si 18%"}, {"frequency_cm-1": 194, "symmetry": "B1u (∥ c)", "relative_intensity": 34, "raman_active": false, "kinetic_energy": "Ca 52%, O 44%"}, {"frequency_cm-1": 195, "symmetry": "B2g", "relative_intensity": null, "raman_active": true, "kinetic_energy": "O 79%, Ca 20%", "motion": "turns SiO₄ groups"}, {"frequency_cm-1": 198, "symmetry": "Au", "relative_intensity": null, "raman_active": false, "kinetic_energy": "Ca 47%, O 37%, Si 16%"}, {"frequency_cm-1": 200, "symmetry": "Ag", "relative_intensity": null, "raman_active": true, "kinetic_energy": "O 59%, Ca 23%, Si 18%", "motion": "shifts SiO₄ groups"}, {"frequency_cm-1": 217, "symmetry": "Au", "relative_intensity": null, "raman_active": false, "kinetic_energy": "Ca 65%, O 31%"}, {"frequency_cm-1": 222, "symmetry": "B2g", "relative_intensity": null, "raman_active": true, "kinetic_energy": "O 71%, Si 27%", "motion": "shifts SiO₄ groups"}, {"frequency_cm-1": 227, "symmetry": "Ag", "relative_intensity": null, "raman_active": true, "kinetic_energy": "O 76%, Si 19%", "motion": "shifts SiO₄ groups"}, {"frequency_cm-1": 227, "symmetry": "B3u (∥ a)", "relative_intensity": 6, "raman_active": false, "kinetic_energy": "O 51%, Ca 44%"}, {"frequency_cm-1": 233, "symmetry": "B1g", "relative_intensity": null, "raman_active": true, "kinetic_energy": "O 86%", "motion": "turns SiO₄ groups"}, {"frequency_cm-1": 235, "symmetry": "B3u (∥ a)", "relative_intensity": 0, "raman_active": false, "kinetic_energy": "Ca 59%, O 37%"}, {"frequency_cm-1": 247, "symmetry": "B3g", "relative_intensity": null, "raman_active": true, "kinetic_energy": "O 71%, Ca 29%", "motion": "turns SiO₄ groups"}, {"frequency_cm-1": 249, "symmetry": "B1u (∥ c)", "relative_intensity": 6, "raman_active": false, "kinetic_energy": "Ca 67%, O 23%"}, {"frequency_cm-1": 249, "symmetry": "B2u (∥ b)", "relative_intensity": 4, "raman_active": false, "kinetic_energy": "Ca 90%"}, {"frequency_cm-1": 259, "symmetry": "B3g", "relative_intensity": null, "raman_active": true, "kinetic_energy": "O 74%, Si 15%"}, {"frequency_cm-1": 268, "symmetry": "B2u (∥ b)", "relative_intensity": 48, "raman_active": false, "kinetic_energy": "Ca 54%, O 34%"}, {"frequency_cm-1": 270, "symmetry": "B1u (∥ c)", "relative_intensity": 11, "raman_active": false, "kinetic_energy": "Ca 63%, O 28%"}, {"frequency_cm-1": 283, "symmetry": "B1g", "relative_intensity": null, "raman_active": true, "kinetic_energy": "O 65%, Si 21%", "motion": "shifts SiO₄ groups"}, {"frequency_cm-1": 290, "symmetry": "B1u (∥ c)", "relative_intensity": 0, "raman_active": false, "kinetic_energy": "Ca 91%"}, {"frequency_cm-1": 295, "symmetry": "Ag", "relative_intensity": null, "raman_active": true, "kinetic_energy": "O 69%, Ca 24%"}, {"frequency_cm-1": 297, "symmetry": "Au", "relative_intensity": null, "raman_active": false, "kinetic_energy": "Ca 61%, O 37%"}, {"frequency_cm-1": 300, "symmetry": "B3g", "relative_intensity": null, "raman_active": true, "kinetic_energy": "O 74%, Ca 24%", "motion": "turns SiO₄ groups"}, {"frequency_cm-1": 303, "symmetry": "Au", "relative_intensity": null, "raman_active": false, "kinetic_energy": "O 51%, Ca 49%"}, {"frequency_cm-1": 304, "symmetry": "B2g", "relative_intensity": null, "raman_active": true, "kinetic_energy": "O 45%, Si 38%, Ca 18%", "motion": "shifts SiO₄ groups"}, {"frequency_cm-1": 311, "symmetry": "B3u (∥ a)", "relative_intensity": 0, "raman_active": false, "kinetic_energy": "Ca 91%"}, {"frequency_cm-1": 314, "symmetry": "B1g", "relative_intensity": null, "raman_active": true, "kinetic_energy": "O 69%, Ca 29%", "motion": "turns SiO₄ groups"}, {"frequency_cm-1": 317, "symmetry": "B2u (∥ b)", "relative_intensity": 4, "raman_active": false, "kinetic_energy": "O 58%, Ca 42%"}, {"frequency_cm-1": 332, "symmetry": "B3u (∥ a)", "relative_intensity": 33, "raman_active": false, "kinetic_energy": "Ca 61%, O 37%"}, {"frequency_cm-1": 341, "symmetry": "B1u (∥ c)", "relative_intensity": 12, "raman_active": false, "kinetic_energy": "Ca 62%, O 30%"}, {"frequency_cm-1": 385, "symmetry": "Ag", "relative_intensity": null, "raman_active": true, "kinetic_energy": "O 93%", "motion": "bends SiO₄ groups"}, {"frequency_cm-1": 399, "symmetry": "B2u (∥ b)", "relative_intensity": 2, "raman_active": false, "kinetic_energy": "O 91%", "motion": "bends SiO₄ groups"}, {"frequency_cm-1": 399, "symmetry": "Au", "relative_intensity": null, "raman_active": false, "kinetic_energy": "O 83%", "motion": "bends SiO₄ groups"}, {"frequency_cm-1": 407, "symmetry": "B1u (∥ c)", "relative_intensity": 3, "raman_active": false, "kinetic_energy": "O 83%", "motion": "bends SiO₄ groups"}, {"frequency_cm-1": 409, "symmetry": "B1g", "relative_intensity": null, "raman_active": true, "kinetic_energy": "O 97%", "motion": "bends SiO₄ groups"}, {"frequency_cm-1": 415, "symmetry": "B2g", "relative_intensity": null, "raman_active": true, "kinetic_energy": "O 97%", "motion": "bends SiO₄ groups"}, {"frequency_cm-1": 416, "symmetry": "B3u (∥ a)", "relative_intensity": 0, "raman_active": false, "kinetic_energy": "O 85%", "motion": "bends SiO₄ groups"}, {"frequency_cm-1": 428, "symmetry": "B3g", "relative_intensity": null, "raman_active": true, "kinetic_energy": "O 98%", "motion": "bends SiO₄ groups"}, {"frequency_cm-1": 496, "symmetry": "B1u (∥ c)", "relative_intensity": 15, "raman_active": false, "kinetic_energy": "O 70%, Si 29%", "motion": "bends SiO₄ groups"}, {"frequency_cm-1": 501, "symmetry": "B3u (∥ a)", "relative_intensity": 7, "raman_active": false, "kinetic_energy": "O 63%, Si 33%", "motion": "bends SiO₄ groups"}, {"frequency_cm-1": 505, "symmetry": "Ag", "relative_intensity": null, "raman_active": true, "kinetic_energy": "O 74%, Si 25%", "motion": "bends SiO₄ groups"}, {"frequency_cm-1": 511, "symmetry": "B2g", "relative_intensity": null, "raman_active": true, "kinetic_energy": "O 81%, Si 15%", "motion": "bends SiO₄ groups"}, {"frequency_cm-1": 516, "symmetry": "B3g", "relative_intensity": null, "raman_active": true, "kinetic_energy": "O 74%, Si 26%", "motion": "bends SiO₄ groups"}, {"frequency_cm-1": 516, "symmetry": "B2u (∥ b)", "relative_intensity": 26, "raman_active": false, "kinetic_energy": "O 68%, Si 27%", "motion": "bends SiO₄ groups"}, {"frequency_cm-1": 519, "symmetry": "Ag", "relative_intensity": null, "raman_active": true, "kinetic_energy": "O 73%, Si 26%", "motion": "bends SiO₄ groups"}, {"frequency_cm-1": 525, "symmetry": "B2g", "relative_intensity": null, "raman_active": true, "kinetic_energy": "O 75%, Si 23%", "motion": "bends SiO₄ groups"}, {"frequency_cm-1": 528, "symmetry": "B3u (∥ a)", "relative_intensity": 2, "raman_active": false, "kinetic_energy": "O 73%, Si 21%", "motion": "bends SiO₄ groups"}, {"frequency_cm-1": 549, "symmetry": "Au", "relative_intensity": null, "raman_active": false, "kinetic_energy": "O 73%, Si 19%", "motion": "bends SiO₄ groups"}, {"frequency_cm-1": 550, "symmetry": "B1g", "relative_intensity": null, "raman_active": true, "kinetic_energy": "O 82%", "motion": "bends SiO₄ groups"}, {"frequency_cm-1": 553, "symmetry": "B1u (∥ c)", "relative_intensity": 4, "raman_active": false, "kinetic_energy": "O 73%, Si 19%", "motion": "bends SiO₄ groups"}, {"frequency_cm-1": 827, "symmetry": "B3u (∥ a)", "relative_intensity": 5, "raman_active": false, "kinetic_energy": "O 88%", "motion": "stretches Si–O"}, {"frequency_cm-1": 828, "symmetry": "B1u (∥ c)", "relative_intensity": 25, "raman_active": false, "kinetic_energy": "O 84%, Si 15%", "motion": "stretches Si–O"}, {"frequency_cm-1": 830, "symmetry": "B2g", "relative_intensity": null, "raman_active": true, "kinetic_energy": "O 89%", "motion": "stretches Si–O"}, {"frequency_cm-1": 833, "symmetry": "Ag", "relative_intensity": null, "raman_active": true, "kinetic_energy": "O 88%", "motion": "stretches Si–O"}, {"frequency_cm-1": 866, "symmetry": "B3u (∥ a)", "relative_intensity": 67, "raman_active": false, "kinetic_energy": "O 54%, Si 46%", "motion": "stretches Si–O antisymmetrically"}, {"frequency_cm-1": 868, "symmetry": "Ag", "relative_intensity": null, "raman_active": true, "kinetic_energy": "O 58%, Si 42%", "motion": "stretches Si–O antisymmetrically"}, {"frequency_cm-1": 878, "symmetry": "B1u (∥ c)", "relative_intensity": 8, "raman_active": false, "kinetic_energy": "O 56%, Si 44%", "motion": "stretches Si–O antisymmetrically"}, {"frequency_cm-1": 908, "symmetry": "Ag", "relative_intensity": null, "raman_active": true, "kinetic_energy": "O 67%, Si 33%", "motion": "stretches Si–O antisymmetrically"}, {"frequency_cm-1": 908, "symmetry": "B2g", "relative_intensity": null, "raman_active": true, "kinetic_energy": "O 64%, Si 36%", "motion": "stretches Si–O antisymmetrically"}, {"frequency_cm-1": 909, "symmetry": "B1u (∥ c)", "relative_intensity": 61, "raman_active": false, "kinetic_energy": "O 71%, Si 29%", "motion": "stretches Si–O"}, {"frequency_cm-1": 921, "symmetry": "B2u (∥ b)", "relative_intensity": 100, "raman_active": false, "kinetic_energy": "O 59%, Si 40%", "motion": "stretches Si–O antisymmetrically"}, {"frequency_cm-1": 932, "symmetry": "Au", "relative_intensity": null, "raman_active": false, "kinetic_energy": "O 57%, Si 43%", "motion": "stretches Si–O antisymmetrically"}, {"frequency_cm-1": 934, "symmetry": "B3u (∥ a)", "relative_intensity": 22, "raman_active": false, "kinetic_energy": "O 67%, Si 32%", "motion": "stretches Si–O antisymmetrically"}, {"frequency_cm-1": 950, "symmetry": "B3g", "relative_intensity": null, "raman_active": true, "kinetic_energy": "O 59%, Si 40%", "motion": "stretches Si–O antisymmetrically"}, {"frequency_cm-1": 968, "symmetry": "B1g", "relative_intensity": null, "raman_active": true, "kinetic_energy": "O 56%, Si 44%", "motion": "stretches Si–O antisymmetrically"}, {"frequency_cm-1": 980, "symmetry": "B2g", "relative_intensity": null, "raman_active": true, "kinetic_energy": "O 59%, Si 41%", "motion": "stretches Si–O antisymmetrically"}]}, "ground_state": {"method": "r²SCAN", "program": "dft", "energy_above_hull_meV_per_atom": 40, "magnetic_order": "none"}, "notes_on_the_results": {"notes": ["The Born charges, as means over directions and each element's atoms, are 2.43 for Ca, 2.95 for Si and −1.95 for O. A line's dipole needn't follow from the mean Born charges, since their principal values run from −2.59 to −1.48 for O.", "The remaining notes are on the crystal's structure and ground state.", "The crystal lies 40 meV per atom above another structure of this formula, a measured one (COD 9014595) in space group Pnma too but with its atoms arranged differently."]}, "run_times": {"this_property": ["r²SCAN DFPT Γ-point phonons, permittivity and Born charges with their ground state (28 atoms, 36 k-points, further k-points of its own for the field's response): 1.8 min on 16 vCPUs (Intel Xeon)."]}}